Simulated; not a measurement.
{"series": "Responses to fields and strains: AlN with 6 X on cation sites and 6 Ge on cation sites, in a cell of 48 formula units, stress-free", "what_changes": "the element X", "about": "These values are gathered from the members' own records, and the series may have further members that aren't given here. A pair of members is compared in the methods that have both. The methods disagree on it if two put it in opposite orders, each by more than any stated margin, and it's otherwise too close to tell if one is within that margin. Signs are counted likewise. A percentage is null where the mean size is within the margin. Agreement between methods doesn't show that they're right.", "quantities": [{"quantity": "the wurtzite phase's static permittivity along c", "methods_and_checks": ["DFT, for one domain at 0 K, from structures that the learned potential PET-MAD proposed. Each functional has its own relaxations. Against measurements, the static permittivity of stress-free cells in r²SCAN+rVV10 had errors of −35 to +15% (9 values) in AlN and its alloys."], "members": [{"member": "Be", "r²SCAN+rVV10": 9.94, "r²SCAN": 9.98, "PBEsol": 10.6, "LDA": 10.29, "HSE06": 9.89}, {"member": "Mg", "r²SCAN+rVV10": 9.45, "r²SCAN": 9.48, "PBEsol": 10.16, "LDA": 9.87, "HSE06": 9.4}, {"member": "Ca", "r²SCAN+rVV10": 9.88, "r²SCAN": 9.91, "PBEsol": 10.62, "LDA": 10.35, "HSE06": 9.78}, {"member": "Sr", "r²SCAN+rVV10": 10.47, "r²SCAN": 10.53, "PBEsol": 11.26, "LDA": 10.98, "HSE06": 10.36}, {"member": "Zn", "r²SCAN+rVV10": 9.76, "r²SCAN": 9.8, "PBEsol": 10.47, "LDA": 10.15, "HSE06": 9.68}], "agreement": {"margin": 0.05, "all methods": {"on_each_member's_sign": {"agree": 5, "disagree": 0}, "on_each_pair's_order": {"agree": 9, "disagree": 1}}, "r²SCAN against r²SCAN+rVV10": {"on_each_member's_sign": {"agree": 5, "disagree": 0}, "on_each_pair's_order": {"agree": 10, "disagree": 0}, "mean_difference": 0.04, "mean_absolute_difference_as_percent_of_the_mean_size": 0.4, "mean_absolute_difference_in_changes_between_members_as_percent_of_their_mean_size": 3.2}, "PBEsol against r²SCAN+rVV10": {"on_each_member's_sign": {"agree": 5, "disagree": 0}, "on_each_pair's_order": {"agree": 9, "disagree": 0, "too_close_to_tell": 1}, "mean_difference": 0.722, "mean_absolute_difference_as_percent_of_the_mean_size": 7.3, "mean_absolute_difference_in_changes_between_members_as_percent_of_their_mean_size": 13.1}, "LDA against r²SCAN+rVV10": {"on_each_member's_sign": {"agree": 5, "disagree": 0}, "on_each_pair's_order": {"agree": 9, "disagree": 1}, "mean_difference": 0.428, "mean_absolute_difference_as_percent_of_the_mean_size": 4.3, "mean_absolute_difference_in_changes_between_members_as_percent_of_their_mean_size": 18.0}, "HSE06 against r²SCAN+rVV10": {"on_each_member's_sign": {"agree": 5, "disagree": 0}, "on_each_pair's_order": {"agree": 10, "disagree": 0}, "mean_difference": -0.078, "mean_absolute_difference_as_percent_of_the_mean_size": 0.8, "mean_absolute_difference_in_changes_between_members_as_percent_of_their_mean_size": 7.7}}}, {"quantity": "the wurtzite phase's e33, in C/m²", "methods_and_checks": ["DFT, for one domain at 0 K, from structures that the learned potential PET-MAD proposed. Each functional has its own relaxations. Against measurements, the constants e of stress-free cells in r²SCAN+rVV10 had errors of −13 to +24% (14 values) in AlN and its alloys."], "members": [{"member": "Be", "r²SCAN+rVV10": 1.27, "r²SCAN": 1.21, "PBEsol": 1.37, "LDA": 1.45, "HSE06": 1.29}, {"member": "Mg", "r²SCAN+rVV10": 1.41, "r²SCAN": 1.36, "PBEsol": 1.47, "LDA": 1.54, "HSE06": 1.42}, {"member": "Ca", "r²SCAN+rVV10": 1.34, "r²SCAN": 1.29, "PBEsol": 1.41, "LDA": 1.49, "HSE06": 1.33}, {"member": "Sr", "r²SCAN+rVV10": 1.14, "r²SCAN": 1.1, "PBEsol": 1.23, "LDA": 1.29, "HSE06": 1.14}, {"member": "Zn", "r²SCAN+rVV10": 1.22, "r²SCAN": 1.17, "PBEsol": 1.28, "LDA": 1.34, "HSE06": 1.23}], "agreement": {"margin": 0.015, "all methods": {"on_each_member's_sign": {"agree": 5, "disagree": 0}, "on_each_pair's_order": {"agree": 10, "disagree": 0}}, "r²SCAN against r²SCAN+rVV10": {"on_each_member's_sign": {"agree": 5, "disagree": 0}, "on_each_pair's_order": {"agree": 10, "disagree": 0}, "mean_difference": -0.05, "mean_absolute_difference_as_percent_of_the_mean_size": 3.9, "mean_absolute_difference_in_changes_between_members_as_percent_of_their_mean_size": 6.1}, "PBEsol against r²SCAN+rVV10": {"on_each_member's_sign": {"agree": 5, "disagree": 0}, "on_each_pair's_order": {"agree": 10, "disagree": 0}, "mean_difference": 0.076, "mean_absolute_difference_as_percent_of_the_mean_size": 6.0, "mean_absolute_difference_in_changes_between_members_as_percent_of_their_mean_size": 16.7}, "LDA against r²SCAN+rVV10": {"on_each_member's_sign": {"agree": 5, "disagree": 0}, "on_each_pair's_order": {"agree": 10, "disagree": 0}, "mean_difference": 0.146, "mean_absolute_difference_as_percent_of_the_mean_size": 11.4, "mean_absolute_difference_in_changes_between_members_as_percent_of_their_mean_size": 21.2}, "HSE06 against r²SCAN+rVV10": {"on_each_member's_sign": {"agree": 5, "disagree": 0}, "on_each_pair's_order": {"agree": 10, "disagree": 0}, "mean_difference": 0.006, "mean_absolute_difference_as_percent_of_the_mean_size": 0.8, "mean_absolute_difference_in_changes_between_members_as_percent_of_their_mean_size": 10.6}}}, {"quantity": "the wurtzite phase's d33 with its plane clamped, in pm/V", "methods_and_checks": ["DFT, for one domain at 0 K, from structures that the learned potential PET-MAD proposed. Each functional has its own relaxations. Against measurements, the constants d of stress-free cells in r²SCAN+rVV10 had errors of −22 to +28% (9 values) in AlN and its alloys."], "members": [{"member": "Be", "r²SCAN+rVV10": 3.34, "r²SCAN": 3.2, "PBEsol": 3.9, "LDA": 3.92, "HSE06": 3.44}, {"member": "Mg", "r²SCAN+rVV10": 4.04, "r²SCAN": 3.9, "PBEsol": 4.56, "LDA": 4.55, "HSE06": 4.09}, {"member": "Ca", "r²SCAN+rVV10": 4.3, "r²SCAN": 4.13, "PBEsol": 4.89, "LDA": 4.92, "HSE06": 4.28}, {"member": "Sr", "r²SCAN+rVV10": 3.68, "r²SCAN": 3.58, "PBEsol": 4.24, "LDA": 4.22, "HSE06": 3.7}, {"member": "Zn", "r²SCAN+rVV10": 3.23, "r²SCAN": 3.1, "PBEsol": 3.64, "LDA": 3.62, "HSE06": 3.3}], "agreement": {"margin": 0.05, "all methods": {"on_each_member's_sign": {"agree": 5, "disagree": 0}, "on_each_pair's_order": {"agree": 10, "disagree": 0}}, "r²SCAN against r²SCAN+rVV10": {"on_each_member's_sign": {"agree": 5, "disagree": 0}, "on_each_pair's_order": {"agree": 10, "disagree": 0}, "mean_difference": -0.136, "mean_absolute_difference_as_percent_of_the_mean_size": 3.7, "mean_absolute_difference_in_changes_between_members_as_percent_of_their_mean_size": 5.3}, "PBEsol against r²SCAN+rVV10": {"on_each_member's_sign": {"agree": 5, "disagree": 0}, "on_each_pair's_order": {"agree": 10, "disagree": 0}, "mean_difference": 0.528, "mean_absolute_difference_as_percent_of_the_mean_size": 14.2, "mean_absolute_difference_in_changes_between_members_as_percent_of_their_mean_size": 14.1}, "LDA against r²SCAN+rVV10": {"on_each_member's_sign": {"agree": 5, "disagree": 0}, "on_each_pair's_order": {"agree": 10, "disagree": 0}, "mean_difference": 0.528, "mean_absolute_difference_as_percent_of_the_mean_size": 14.2, "mean_absolute_difference_in_changes_between_members_as_percent_of_their_mean_size": 18.7}, "HSE06 against r²SCAN+rVV10": {"on_each_member's_sign": {"agree": 5, "disagree": 0}, "on_each_pair's_order": {"agree": 10, "disagree": 0}, "mean_difference": 0.044, "mean_absolute_difference_as_percent_of_the_mean_size": 1.4, "mean_absolute_difference_in_changes_between_members_as_percent_of_their_mean_size": 10.2}}}, {"quantity": "the wurtzite phase's thickness coupling kt², in %", "methods_and_checks": ["DFT, for one domain at 0 K, from structures that the learned potential PET-MAD proposed. Each functional has its own relaxations. Against measurements, the coupling of stress-free cells in r²SCAN+rVV10 had errors of −4 to +94% (7 values) in AlN and its alloys."], "members": [{"member": "Be", "r²SCAN+rVV10": 4.6, "r²SCAN": 4.2, "PBEsol": 5.4, "LDA": 5.9, "HSE06": 4.8}, {"member": "Mg", "r²SCAN+rVV10": 6.4, "r²SCAN": 5.9, "PBEsol": 6.9, "LDA": 7.4, "HSE06": 6.5}, {"member": "Ca", "r²SCAN+rVV10": 6.2, "r²SCAN": 5.7, "PBEsol": 6.8, "LDA": 7.4, "HSE06": 6.2}, {"member": "Sr", "r²SCAN+rVV10": 4.4, "r²SCAN": 4.1, "PBEsol": 5.0, "LDA": 5.3, "HSE06": 4.4}, {"member": "Zn", "r²SCAN+rVV10": 4.4, "r²SCAN": 4.0, "PBEsol": 4.8, "LDA": 5.1, "HSE06": 4.5}], "agreement": {"margin": 0.15, "all methods": {"on_each_member's_sign": {"agree": 5, "disagree": 0}, "on_each_pair's_order": {"agree": 7, "disagree": 0, "too_close_to_tell": 3}}, "r²SCAN against r²SCAN+rVV10": {"on_each_member's_sign": {"agree": 5, "disagree": 0}, "on_each_pair's_order": {"agree": 8, "disagree": 0, "too_close_to_tell": 2}, "mean_difference": -0.42, "mean_absolute_difference_as_percent_of_the_mean_size": 8.1, "mean_absolute_difference_in_changes_between_members_as_percent_of_their_mean_size": 8.6}, "PBEsol against r²SCAN+rVV10": {"on_each_member's_sign": {"agree": 5, "disagree": 0}, "on_each_pair's_order": {"agree": 8, "disagree": 0, "too_close_to_tell": 2}, "mean_difference": 0.58, "mean_absolute_difference_as_percent_of_the_mean_size": 11.2, "mean_absolute_difference_in_changes_between_members_as_percent_of_their_mean_size": 15.5}, "LDA against r²SCAN+rVV10": {"on_each_member's_sign": {"agree": 5, "disagree": 0}, "on_each_pair's_order": {"agree": 8, "disagree": 0, "too_close_to_tell": 2}, "mean_difference": 1.02, "mean_absolute_difference_as_percent_of_the_mean_size": 19.6, "mean_absolute_difference_in_changes_between_members_as_percent_of_their_mean_size": 25.9}, "HSE06 against r²SCAN+rVV10": {"on_each_member's_sign": {"agree": 5, "disagree": 0}, "on_each_pair's_order": {"agree": 9, "disagree": 0, "too_close_to_tell": 1}, "mean_difference": 0.08, "mean_absolute_difference_as_percent_of_the_mean_size": 1.5, "mean_absolute_difference_in_changes_between_members_as_percent_of_their_mean_size": 8.6}}}, {"quantity": "the wurtzite phase's C33, in GPa", "methods_and_checks": ["DFT, for one domain at 0 K, from structures that the learned potential PET-MAD proposed. Each functional has its own relaxations. Against measurements, the stiffness of stress-free cells in r²SCAN+rVV10 had errors of −16 to +14% (19 values) in AlN and its alloys."], "members": [{"member": "Be", "r²SCAN+rVV10": 379.0, "r²SCAN": 377.0, "PBEsol": 352.0, "LDA": 370.0, "HSE06": 375.0}, {"member": "Mg", "r²SCAN+rVV10": 349.0, "r²SCAN": 348.0, "PBEsol": 322.0, "LDA": 338.0, "HSE06": 347.0}, {"member": "Ca", "r²SCAN+rVV10": 313.0, "r²SCAN": 312.0, "PBEsol": 289.0, "LDA": 303.0, "HSE06": 312.0}, {"member": "Sr", "r²SCAN+rVV10": 311.0, "r²SCAN": 307.0, "PBEsol": 289.0, "LDA": 305.0, "HSE06": 308.0}, {"member": "Zn", "r²SCAN+rVV10": 378.0, "r²SCAN": 375.0, "PBEsol": 351.0, "LDA": 371.0, "HSE06": 373.0}], "agreement": {"margin": 1.5, "all methods": {"on_each_member's_sign": {"agree": 5, "disagree": 0}, "on_each_pair's_order": {"agree": 8, "disagree": 1, "too_close_to_tell": 1}}, "r²SCAN against r²SCAN+rVV10": {"on_each_member's_sign": {"agree": 5, "disagree": 0}, "on_each_pair's_order": {"agree": 9, "disagree": 0, "too_close_to_tell": 1}, "mean_difference": -2.2, "mean_absolute_difference_as_percent_of_the_mean_size": 0.6, "mean_absolute_difference_in_changes_between_members_as_percent_of_their_mean_size": 4.0}, "PBEsol against r²SCAN+rVV10": {"on_each_member's_sign": {"agree": 5, "disagree": 0}, "on_each_pair's_order": {"agree": 8, "disagree": 0, "too_close_to_tell": 2}, "mean_difference": -25.4, "mean_absolute_difference_as_percent_of_the_mean_size": 7.3, "mean_absolute_difference_in_changes_between_members_as_percent_of_their_mean_size": 6.5}, "LDA against r²SCAN+rVV10": {"on_each_member's_sign": {"agree": 5, "disagree": 0}, "on_each_pair's_order": {"agree": 8, "disagree": 1, "too_close_to_tell": 1}, "mean_difference": -8.6, "mean_absolute_difference_as_percent_of_the_mean_size": 2.5, "mean_absolute_difference_in_changes_between_members_as_percent_of_their_mean_size": 6.5}, "HSE06 against r²SCAN+rVV10": {"on_each_member's_sign": {"agree": 5, "disagree": 0}, "on_each_pair's_order": {"agree": 9, "disagree": 0, "too_close_to_tell": 1}, "mean_difference": -3.0, "mean_absolute_difference_as_percent_of_the_mean_size": 0.9, "mean_absolute_difference_in_changes_between_members_as_percent_of_their_mean_size": 5.0}}}]}